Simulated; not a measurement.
{"formula": "Cs6Po2O", "space_group": "P-3m1", "property": "spin–orbit splittings at the band edges", "method": {"name": "r²SCAN with spin–orbit coupling", "program": "dft", "known_error": "In our tests on 11 semiconductors with no atom heavier than tellurium, r²SCAN's split-off energies were typically 5% under the measured ones (in Carrier and Wei, arXiv:cond-mat/0403409), while its gaps are usually too narrow, and its spin splittings have had only one test against measurement (Sakano et al., arXiv:1205.3005)."}, "notes": ["The bands, and so the gap, were made self-consistent with spin–orbit coupling, with no atom moved.", "The crystal has an inversion, which with time reversal keeps every level twofold, so no band's spins are split.", "Coordinates of k are in the reciprocal axes of the conventional cell.", "The remaining notes are on the crystal's structure and ground state.", "Nearly all the compounds of Po from which the hull is built are copies of like elements' compounds, so a missing competing phase is likelier than usual.", "Without spin–orbit coupling, the gap in r²SCAN+rVV10 of a compound of Pb, Bi or Po can be far wider than the real one, as it is in PbTe and Bi₂Te₃.", "With spin–orbit coupling a gap in r²SCAN+rVV10 is usually too narrow, so it needn't be nearer the real one than the gap without."], "values": {"r²SCAN_gap_without_the_coupling_eV": 1.95, "r²SCAN_gap_with_the_coupling_eV": 1.51, "valence_top_at": "near k = (0, 0, 0.33)", "conduction_bottom_at": "Γ", "valence_spin_splitting_meV": 0, "valence_spin_splitting_coefficient_α_eV_Å": 0, "conduction_spin_splitting_meV": 0, "conduction_spin_splitting_coefficient_α_eV_Å": 0}, "structure": {"cell": {"a": 8.211, "c": 6.621}, "sites": [["Cs", "6i", 0.1696, 0.8304, 0.2301], ["Po", "2d", "1/3", "2/3", 0.7479], ["O", "1a", 0, 0, 0]], "relaxed_in": "r²SCAN+rVV10", "starting_structure": "a guess, made by putting other elements into another crystal's structure, with its cell estimated from like compounds, by learned potentials and a fit to DFT's volumes"}, "ground_state": {"method": "r²SCAN+rVV10", "program": "dft", "energy_above_hull_meV_per_atom": 0, "magnetic_order": "none"}, "notes_on_the_results": {"notes": ["Without the coupling, neither edge is a threefold level that lies clear of the other bands, so no split-off energy is given."]}, "run_times": {"this_property": ["r²SCAN single point, 2 runs (9 atoms): 12 s (36 k-points) and 25 s (150 k-points) on 4 vCPUs (Intel Xeon).", "r²SCAN single point with band energies, 2 runs (9 atoms, 36 k-points): 21 s (bands at 25 k-points) and 41 s (bands at 57 k-points) on 4 vCPUs (Intel Xeon).", "r²SCAN+SOC single point with band energies (9 atoms, 36 k-points, with a search for the band edges over many further k-points): 2.9 min on 16 vCPUs (Intel Xeon).", "Together these used 54 vCPU-minutes."]}}